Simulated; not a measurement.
{"formula": "Cs2PbI4", "space_group": "C2/m", "property": "refractive index and optical absorption", "method": {"name": "r²SCAN+rVV10 by independent particles, moved to HSE06's gap, without excitons, local fields, phonons or spin–orbit coupling", "program": "dft", "known_error": "In our tests on 54 crystals with direct gaps over 1.2 eV, it missed the refractive index measured below the gap by 3% on average, while Abbe numbers were about a quarter too high, and absorption near the edge was often only half the measured."}, "notes": ["If p, d or f levels of Pb and I form a band edge, spin–orbit coupling mixes them, which can shrink the spread between polarisations.", "The onsets share the error of HSE06's gap. In our tests on ten halides of Tl or Pb, HSE06 without spin–orbit coupling missed the measured gap by 0.3 eV on average, either way.", "If this is a halide perovskite, its gap with the coupling is far too narrow: in our tests by 0.5 eV with germanium, and in static cubic cells by 1.1 to 2.1 with tin and 1.5 with lead.", "Coordinates of k are in the reciprocal axes of the conventional cell.", "The remaining notes are on the crystal's structure and ground state.", "Without spin–orbit coupling, the gap in r²SCAN+rVV10 of a halide of Tl or Pb is typically about 10% too narrow.", "With spin–orbit coupling a gap in r²SCAN+rVV10 is usually too narrow, so it needn't be nearer the real one than the gap without."], "caution": "Some of these results are doubtful; see the notes after them.", "structure": {"cell": {"a": 14.594, "b": 4.865, "c": 10.219, "beta": 115.31}, "sites": [["Cs", "4i", 0.3429, 0, 0.3313], ["Pb", "2a", 0, 0, 0], ["I", "4i", 0.0642, 0, 0.3434], ["I", "4i", 0.3416, 0, 0.9491]], "relaxed_in": "r²SCAN+rVV10", "starting_structure": "a calculated one from the Alexandria database"}, "values": {"refractive_index_at_long_wavelengths": 2.07, "electronic_permittivity": 4.27, "refractive_index_at_589_nm": 2.18, "refractive_index_at_589_nm_by_polarisation": {"at 6° from a": 2.14, "nearly perpendicular to the ab plane": 2.18, "along b": 2.22}, "birefringence_at_long_wavelengths": 0.063, "birefringence_at_589_nm": 0.081, "abbe_number": 13, "onset_of_direct_absorption_at_1_per_μm_eV": 3.34, "onset_above_band_gap_eV": 0.19, "onset_of_direct_absorption_at_10_per_μm_eV": 4.01, "direct_absorption_at_589_nm_per_μm": 0, "efficiency_of_an_ideal_solar_cell_0.5_μm_thick_by_direct_absorption_percent": 1.8}, "ground_state": {"method": "r²SCAN+rVV10", "program": "dft", "energy_above_hull_meV_per_atom": 20, "magnetic_order": "none"}, "notes_on_the_results": {"notes": ["Every transition is moved up by 0.40 eV, which makes the least direct gap 3.34 eV, as in HSE06. The band gap in HSE06 is 3.15 eV, and without phonons nothing is absorbed between the two.", "The transition across r²SCAN+rVV10's least direct gap, at the zone-boundary point k = (1, 0, 0), is allowed: its Kane energy 2|p|²/m is 1.21 eV, as a mean over polarisations.", "Some polarisation reaches 1 per μm at 3.34 eV, and at 3.63 eV all of them do, a spread of 0.28 eV. The first polarisation lies at 3° from a and the last perpendicular to the ab plane, 88° apart.", "Up to 10 eV, the mean ε₂, smoothed by 0.1 eV, has peaks of 8.0 at 4.7 eV and 4.4 at 7.7 eV.", "Sunlight (AM1.5G) offers 1.2 mA/cm² above the band gap of 3.15 eV, of which a film 500 nm thick on a mirror, with no reflection at its front, absorbs 0.7 by direct transitions. With only the radiative loss of a perfect absorber with that gap, a film's efficiency would be 1.8%.", "Spin–orbit coupling, which is left out, narrows the least direct gap by 0.67 eV, and may move the onsets by as much. The Abbe number would be lower, with the edge so near to blue light. A solar cell's efficiency could be far from this one."]}, "run_times": {"this_property": ["HSE06 single point with band energies (7 atoms, 30 k-points, bands at 6 k-points): 51 s on 16 vCPUs (Intel Xeon).", "r²SCAN+rVV10 single point with independent-particle optics (7 atoms, 54 k-points, 104 bands, k·p interpolation between the k-points): 89 s on 4 vCPUs (Intel Xeon).", "r²SCAN+rVV10 single point with independent-particle optics (7 atoms, 54 k-points, 1 k-point for the optics, 21 empty bands): 47 s on 4 vCPUs (Intel Xeon).", "Together these used 23 vCPU-minutes."]}}